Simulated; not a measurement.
{"title": "The residual resistivity of TiC (rock salt) with vacancies on sites of Ti, 2.9 for each 100 of all its sites, which is 6% of its Ti sites", "composition, at.%": {"Ti": 48.5, "C": 51.5}, "the perfect crystal": "TiC (rock salt), Fm-3m (225)", "series": ["The residual resistivity of TiC (rock salt) with vacancies on sites of Ti", "The residual resistivity of TiC (rock salt) with defects, about 3 for each 100 of all the crystal's sites", "The residual resistivity of carbides with vacancies on sites of the other element, about 3 for each 100 of all the crystal's sites"], "method": "The Kubo–Greenwood formula, summed by our own script on the levels and velocities of plane-wave PAW DFT in VASP 6.6.1, in r²SCAN, PBEsol and LDA, all on structures that PBEsol relaxed at 520 eV on 2×2×2 k-points. Each method has one self-consistent run on each cell, on 8 other inequivalent k-points, at 400 eV, with a Gaussian smearing of 0.1 eV and the PBE PAW datasets C and Ti_pv. The runs have no spin, and no moments were tried. A periodic cell conducts perfectly by itself, so each one's conductivity, as a mean over directions, was summed with an added scattering rate η of 0.1 to 0.5 eV (a Lorentzian's half width), and fitted to 1/(ρ + aη) + cη. The result is the cells' mean ρ, and the extrapolation is our own. The atoms are at rest, so it leaves out phonons, as well as grain boundaries, surfaces, spin–orbit coupling and localisation beyond the cell.", "structures found by": "Three supercells of different shapes each had 104 Ti and 104 C sites. In each, 6 random Ti atoms were taken out. Each cell was shaken and relaxed on the learned potential PET-MAD, and PBEsol then relaxed its atoms and its cell. The disorder is frozen in, and wasn't annealed. We didn't calculate whether the crystal would hold so much, or would hold it in this form, so a real film may instead have other defects, clusters or a second phase.", "our tests": "We compared about 680 of our results with about 3 defects for each 100 sites, in PBEsol, with the dilute limit by another method and program, which they needn't match exactly. In hosts with ample carriers, about 530 defects with no spin gave a median of 0.99 times that limit, with four fifths between 0.78 and 1.22 times, and all between 0.3 and 2.5. Another 70 weak scatterers, whose limit is under 5 µΩ·cm, gave 0.8 to 2.3 times, and 34 that were run with spin 0.2 to 1.9. In semimetals and other hosts with few carriers, 46 gave 0.1 to 3.3 times. That leaves out the cases that we call unresolved and ten whose guests lay in another place, and no larger amount was compared. The functionals share these errors, so their spread is no bound on them.", "lab check": "This method narrowly passed its lab check on crystals. r²SCAN (or PBEsol, for three with moments) was off by a factor of 1.32 on average, where our limit for passing is 1.35, against the measured residual resistivities of 21 crystals with 2 to 26% of vacancies or solutes. It gave 0.6 to 1.3 times the measured value, but 3.5 times for one nitride whose perfect crystal is unstable. It put in the right order all ten pairs that differ only in amount, and whose measured values differ by over 20%. None had interstitials or exchanged atoms, and none was of NiAl, TiN, Ru, Mo, Rh or Ir.", "doubts": ["Some of these results are doubtful; see the notes after them."], "results": {"r²SCAN": {"the same for the perfect crystal, which should give zero, µΩ·cm": 3.3, "states at the Fermi level, per eV and atom": 0.25, "the perfect crystal's states there": 0.14}, "PBEsol": {"the same for the perfect crystal, which should give zero, µΩ·cm": 7.7, "states at the Fermi level, per eV and atom": 0.27, "the perfect crystal's states there": 0.15}}, "the methods' range, as % of their mean": 5, "the resistivity over the number of defects for each 100 of all the sites, µΩ·cm": {"r²SCAN": 31, "PBEsol": 32}, "each element's rough share of the states at the Fermi level within the atoms' spheres, in r²SCAN, %": {"Ti": 53, "C": 47}, "the relaxed cells, in PBEsol": {"density, g/cm³": 4.8, "the perfect crystal's density, g/cm³": 5.01, "swelling over the perfect crystal with as many sites, % by volume (unsure by 0.5 points or more)": -0.4, "the largest principal strain of any cell against the perfect crystal, at equal volumes, % (unsure by up to 2 points)": 0.1, "rms move of the atoms from their sites, Å": 0.03, "shortest and typical distance from an atom of the first element to the nearest of the second, Å": {"Ti–Ti": [2.97, 3.01], "Ti–C": [2.06, 2.12], "C–C": [2.92, 3.0]}}, "the first cell": {"vectors, Å": [[6.444, -8.59, 6.435], [-10.725, -6.431, 0.0], [4.298, -6.445, -10.729]], "atoms, Å": [["C", -2.11, -17.18, -4.27], ["C", -2.13, -8.57, -8.58], ["C", 6.45, -15.02, -2.22], ["C", 8.58, -12.9, -2.14], ["C", 0.01, -17.22, -2.15], ["C", 2.16, -10.74, -6.44], ["C", 4.31, -8.58, -6.45], ["C", -4.29, -12.87, -6.37], ["C", 0.0, -15.03, -4.35], ["C", 2.15, -12.9, -4.28], ["C", 4.29, -10.73, -4.28], ["C", -4.27, -15.03, -4.3], ["C", 2.2, -15.03, -2.15], ["C", 4.32, -12.89, -2.14], ["C", 6.45, -10.74, -2.15], ["C", -2.19, -15.03, -2.15], ["C", -4.29, -8.57, -6.44], ["C", 4.27, -15.03, 0.0], ["C", 6.45, -12.84, -0.01], ["C", -2.12, -17.16, -0.02], ["C", -2.15, -10.74, -6.44], ["C", 0.0, -8.65, -6.45], ["C", 2.19, -6.44, -6.44], ["C", -6.42, -10.74, -6.45], ["C", -2.13, -12.88, -4.28], ["C", 0.02, -10.72, -4.29], ["C", 2.15, -8.58, -4.35], ["C", 4.29, -6.45, -4.28], ["C", -4.28, -10.73, -4.29], ["C", 0.01, -12.84, -2.15], ["C", 2.16, -10.78, -2.15], ["C", 4.35, -8.59, -2.15], ["C", -4.28, -12.88, -2.14], ["C", 0.01, -15.02, 0.05], ["C", 2.15, -12.89, -0.01], ["C", 4.29, -10.73, -0.01], ["C", -4.28, -15.02, 0.0], ["C", -4.29, -6.44, -4.29], ["C", 4.31, -12.89, 2.13], ["C", 6.45, -10.74, 2.14], ["C", -2.14, -15.02, 2.15], ["C", -2.13, -8.58, -4.3], ["C", 0.02, -6.45, -4.23], ["C", 2.14, -4.3, -4.31], ["C", -6.43, -8.59, -4.29], ["C", -2.14, -10.72, -2.15], ["C", -0.05, -8.59, -2.14], ["C", 2.15, -6.39, -2.14], ["C", -6.43, -10.73, -2.14], ["C", -2.13, -12.88, -0.01], ["C", 0.02, -10.72, -0.01], ["C", 2.16, -8.59, 0.06], ["C", 4.29, -6.45, -0.01], ["C", -4.28, -10.73, 0.0], ["C", 0.02, -12.88, 2.15], ["C", 2.16, -10.74, 2.15], ["C", 4.31, -8.59, 2.16], ["C", -4.29, -12.87, 2.12], ["C", -6.43, -6.44, -2.15], ["C", 2.16, -12.88, 4.29], ["C", 4.3, -10.74, 4.29], ["C", -4.28, -15.09, 4.28], ["C", -4.28, -8.58, -2.14], ["C", -2.14, -6.44, -2.14], ["C", 0.0, -4.29, -2.14], ["C", -8.57, -8.59, -2.16], ["C", -2.15, -8.59, 0.0], ["C", 0.02, -6.45, -0.01], ["C", 2.15, -4.29, 0.0], ["C", -6.44, -8.57, 0.01], ["C", -2.14, -10.74, 2.15], ["C", 0.01, -8.58, 2.15], ["C", 2.15, -6.43, 2.16], ["C", -6.42, -10.75, 2.13], ["C", -2.08, -12.88, 4.29], ["C", 0.01, -10.73, 4.29], ["C", 2.15, -8.59, 4.29], ["C", 4.25, -6.49, 4.29], ["C", 0.07, -17.11, -6.44], ["C", -6.44, -4.29, 0.01], ["C", 6.45, -17.18, -4.3], ["C", 8.6, -15.03, -4.31], ["C", 0.01, -19.32, -4.27], ["C", -4.29, -6.44, 0.0], ["C", -2.14, -4.29, 0.0], ["C", 0.01, -2.14, 0.01], ["C", -8.59, -6.42, -0.06], ["C", -4.3, -8.59, 2.16], ["C", -2.14, -6.44, 2.14], ["C", 0.0, -4.3, 2.14], ["C", -4.27, -15.08, -8.58], ["C", 2.16, -15.03, -6.44], ["C", 4.3, -12.88, -6.44], ["C", 6.38, -10.73, -6.43], ["C", -2.15, -14.95, -6.45], ["C", 2.15, -17.17, -4.29], ["C", 4.31, -15.03, -4.3], ["C", 6.45, -12.87, -4.31], ["C", -2.09, -12.87, -8.59], ["C", 0.01, -10.74, -8.59], ["C", 2.14, -8.58, -8.58], ["C", 4.25, -6.44, -8.58], ["C", -4.29, -10.67, -8.58], ["C", 0.02, -12.87, -6.44], ["Ti", 6.45, -12.86, -6.43], ["Ti", 2.14, -19.34, -4.3], ["Ti", 4.3, -17.17, -4.29], ["Ti", 6.45, -15.03, -4.32], ["Ti", 8.62, -12.87, -4.34], ["Ti", 0.02, -12.88, -8.59], ["Ti", 2.16, -10.73, -8.59], ["Ti", 4.33, -8.56, -8.59], ["Ti", -0.01, -15.03, -6.46], ["Ti", 2.15, -12.89, -6.43], ["Ti", 4.28, -10.73, -6.44], ["Ti", -0.01, -17.17, -4.33], ["Ti", 2.14, -15.03, -4.28], ["Ti", 4.3, -12.88, -4.28], ["Ti", 6.46, -10.73, -4.32], ["Ti", 0.03, -19.35, -2.14], ["Ti", 2.13, -17.14, -2.15], ["Ti", 4.35, -15.03, -2.13], ["Ti", 6.45, -12.88, -2.14], ["Ti", -2.17, -10.75, -8.59], ["Ti", 0.0, -8.58, -8.56], ["Ti", 2.11, -6.43, -8.57], ["Ti", -4.26, -15.04, -6.45], ["Ti", -2.16, -12.87, -6.46], ["Ti", 0.01, -10.75, -6.43], ["Ti", 2.13, -8.57, -6.45], ["Ti", 4.34, -6.45, -6.45], ["Ti", -2.11, -15.04, -4.3], ["Ti", 0.01, -12.9, -4.27], ["Ti", 2.15, -10.71, -4.27], ["Ti", 4.27, -8.59, -4.28], ["Ti", -2.11, -17.16, -2.15], ["Ti", 2.13, -12.92, -2.14], ["Ti", 4.28, -10.73, -2.15], ["Ti", 0.01, -17.15, -0.02], ["Ti", 2.13, -15.03, -0.01], ["Ti", 4.33, -12.91, -0.01], ["Ti", 6.44, -10.72, 0.0], ["Ti", -4.28, -10.74, -6.46], ["Ti", -2.11, -8.56, -6.44], ["Ti", 2.13, -4.33, -6.44], ["Ti", -4.28, -12.88, -4.28], ["Ti", -2.13, -10.73, -4.29], ["Ti", 0.03, -8.57, -4.3], ["Ti", 2.13, -6.46, -4.3], ["Ti", -4.28, -15.03, -2.15], ["Ti", -2.1, -12.89, -2.15], ["Ti", 0.03, -10.69, -2.15], ["Ti", 4.26, -6.46, -2.15], ["Ti", -2.11, -15.02, -0.02], ["Ti", 0.01, -12.89, -0.02], ["Ti", 2.16, -10.72, -0.03], ["Ti", 4.28, -8.59, -0.01], ["Ti", -2.13, -17.18, 2.14], ["Ti", 0.02, -15.02, 2.16], ["Ti", 2.16, -12.88, 2.13], ["Ti", 4.3, -10.74, 2.13], ["Ti", -6.43, -10.73, -4.3], ["Ti", -4.28, -8.58, -4.3], ["Ti", -2.12, -6.44, -4.32], ["Ti", 0.01, -4.32, -4.32], ["Ti", -4.28, -10.73, -2.14], ["Ti", -2.15, -8.59, -2.15], ["Ti", 0.03, -6.47, -2.14], ["Ti", 2.15, -4.28, -2.14], ["Ti", -4.28, -12.88, 0.0], ["Ti", -2.14, -10.73, 0.0], ["Ti", 0.03, -8.59, -0.02], ["Ti", 2.16, -6.46, -0.02], ["Ti", -4.28, -15.01, 2.16], ["Ti", -2.15, -12.87, 2.16], ["Ti", 0.01, -10.74, 2.13], ["Ti", 2.16, -8.59, 2.15], ["Ti", 4.32, -6.42, 2.19], ["Ti", -2.16, -15.0, 4.28], ["Ti", 0.02, -12.88, 4.29], ["Ti", 2.16, -10.74, 4.29], ["Ti", 4.33, -8.59, 4.29], ["Ti", -6.44, -8.58, -2.14], ["Ti", -4.28, -6.44, -2.15], ["Ti", -2.13, -4.3, -2.15], ["Ti", 0.0, -2.16, -2.15], ["Ti", -6.43, -10.73, 0.0], ["Ti", -4.29, -8.59, 0.01], ["Ti", -2.14, -6.44, 0.0], ["Ti", 0.01, -4.29, 0.01], ["Ti", -4.31, -10.75, 2.19], ["Ti", -2.14, -8.59, 2.14], ["Ti", 0.0, -6.44, 2.14], ["Ti", 2.17, -4.31, 2.16], ["Ti", -2.14, -10.76, 4.3], ["Ti", -0.01, -8.59, 4.29], ["Ti", -8.58, -8.56, 0.03], ["Ti", -6.46, -6.44, 0.03], ["Ti", -4.29, -4.29, 0.01], ["Ti", -2.14, -2.14, 0.0], ["Ti", -4.26, -15.01, 6.43], ["Ti", -6.46, -8.58, 2.17]]}, "notes_on_the_results": {"doubts": ["The perfect crystal should give zero, but gives 8.7 µΩ·cm in LDA, as the fit can take low transitions between a crystal's own bands for scattering. This value may be too high by about as much."]}, "run_times": ["relaxations with the learned potential PET-MAD, and not DFT, 4 runs (202 to 208 atoms): 16 to 27 s each on 4 vCPUs (Intel Xeon).", "PBEsol relaxation, in VASP, 8 runs (202 to 208 atoms): 383 to 3,244 s each on 32 vCPUs (AMD EPYC, Intel Xeon).", "r²SCAN single point with optical matrix elements, in VASP, 6 runs (202 to 208 atoms): 1,434 to 3,288 s each on 32 vCPUs (AMD EPYC).", "PBEsol single point with optical matrix elements, in VASP, 6 runs (202 to 208 atoms): 1,134 to 1,992 s each on 32 vCPUs (AMD EPYC).", "LDA single point with optical matrix elements, in VASP, 6 runs (202 to 208 atoms): 1,153 to 2,122 s each on 32 vCPUs (AMD EPYC, Intel Xeon)."]}